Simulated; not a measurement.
{"formula": "Sc4Au2ZnGa", "space_group": "R-3m", "property": "orbital make-up of the electronic states", "method": {"name": "r²SCAN, with Löwdin's projections of the states", "program": "our DFT code", "known_error": "In our tests on 61 crystals, our DFT code and VASP agreed within 0.05 eV on a centre and 1 point on a share nine times in ten, but another choice of orbitals often changes a share by 10 to 60% of itself, and typically moves a centre by 0.1 eV, or by 0.3 for an early metal's d and 0.7 for a metal's p."}, "notes": ["Our DFT code projects the states on free atoms' orbitals, made orthogonal by Löwdin's method, and our own script averages over energy, so counts and shares are approximate.", "A shell's centre is the mean energy of the middle 80% of its filled states, over all its element's atoms, and its marks are the means around their 10% and 90% points. Its count includes its share of the bonds, so a formally empty shell has one too.", "In our tests against measurement (in arXiv:1505.05245 and arXiv:2007.11150), r²SCAN put the d states of Zn and Cd 1.6 to 3.2 eV too high.", "Energies are from the Fermi level, and states are counted down to −12 eV, or −17 for Sc 3d, Zn 3d, Ga 4s and Ga 4p. A shell may have gaps between its marks, so its centre is a mean and needn't be a level. Weight in a distant band can pull a mark far out, and the centre too.", "Densities of states are of both spins, and are converged to about 5%, except beside narrow peaks and in dips. Those at the Fermi level are averaged over about 0.1 eV, so beside a steep edge they take in its tail.", "The rest of the states lies in shells that aren't named, such as most elements' outer s, or in no orbital, as between the atoms. Most metals' empty p shells aren't projected on, so their neighbours' counts and shares take in part of that weight.", "The d shell of Sc is wide enough to take in part of the neighbours' states, so its weight in the filled states and at the Fermi level can be too high.", "These states are calculated without spin–orbit coupling, which would split Au 5d."], "values": {"filled_shells": {"Sc 3d": {"electrons_per_atom": 1.9, "centre_eV": -2.16, "lower_mark_eV": -5.6, "upper_mark_eV": -0.3}, "Au 5d": {"electrons_per_atom": 9.6, "centre_eV": -5.27, "lower_mark_eV": -5.7, "upper_mark_eV": -4.5}, "Zn 3d": {"electrons_per_atom": 9.9, "centre_eV": -7.42, "lower_mark_eV": -7.5, "upper_mark_eV": -7.3}, "Ga 4s": {"electrons_per_atom": 1.3, "centre_eV": -6.55, "lower_mark_eV": -8.1, "upper_mark_eV": -3.4}, "Ga 4p": {"electrons_per_atom": 2.9, "centre_eV": -2.31, "lower_mark_eV": -5.5, "upper_mark_eV": -0.7}}, "states_at_the_fermi_level_per_eV_per_atom": 0.63, "mean_states_per_eV_per_atom_in_ranges_from_the_fermi_level": {"−1.5 to 0 eV": 0.56, "−0.3 to 0 eV": 0.58, "0 to 0.3 eV": 0.74, "0 to 1.5 eV": 0.99}, "shares_at_the_fermi_level_percent": {"Sc 3d": 66, "Ga 4p": 9, "Au 5d": 6, "the rest": 18}, "states_at_the_fermi_level_per_eV_per_atom_of_its_element": {"Sc 3d": 0.83, "Au 5d": 0.15, "Zn 3d": 0.009, "Ga 4s": 0.018, "Ga 4p": 0.48}}, "structure": {"cell": {"a": 4.755, "c": 23.435}, "sites": [["Sc", "6c", 0, 0, 0.1254], ["Sc", "6c", 0, 0, 0.3756], ["Au", "6c", 0, 0, 0.2548], ["Zn", "3a", 0, 0, 0], ["Ga", "3b", 0, 0, 0.5]], "relaxed_in": "r²SCAN", "starting_structure": "a calculated one from the Alexandria database"}, "ground_state": {"method": "r²SCAN", "program": "our DFT code", "energy_above_hull_meV_per_atom": 26, "magnetic_order": "none"}, "notes_on_the_results": {"notes": ["Within 1.5 eV of the Fermi level the density of states, per eV and atom and averaged over about 0.1 eV, is highest (1.50) at +0.40 eV. It stays above half of that from +0.18 to +0.58 eV. Within 1.5 eV of the Fermi level it is lowest (0.34) at +0.65 eV."]}, "run_times": {"this_property": ["Our DFT code, r²SCAN single point with density of states (8 atoms, 9×9×9 k-mesh, 16×16×16 k-mesh for the density of states): 27 s on 16 vCPUs (AMD EPYC)."]}}